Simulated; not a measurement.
{"formula": "CaZrGeO5", "space_group": "P-1", "property": "point defect", "of": {"defect": "Al on Zr's site", "site": ["Zr", "1a", 0, 0, 0]}, "method": {"name": "HSE06 supercell at one k-point, with the atoms held where r²SCAN left them after a search in PBEsol, and corrected for its size", "program": "VASP 6.6.1, with our DFT code for the band gap and the permittivities, and pydefect 0.10.1 for the correction", "known_error": "Only two deep acceptors' levels were checked, which were 0.06 and 0.13 eV deeper than measured; it binds localised holes less deeply than our study in r²SCAN, by up to 2 eV in the widest gaps."}, "notes": ["Each charge's spin was chosen at a k-point that splits degenerate levels, and in PBEsol unless another came close there, so a higher one may be the true one. Only the nearest neighbours are listed, so longer bonds may be left out.", "The remaining notes are on the crystal's structure and ground state.", "The gap in r²SCAN is typically 20 to 30% too narrow, by our tests."], "caution": "Some of these results are doubtful; see the notes after them.", "values": {"host_band_gap_eV": 5.67, "stable_charges": null, "transition_levels": [{"charges": "+2/+1", "above_valence_band_eV": null, "below_conduction_band_eV": null}, {"charges": "+1/0", "above_valence_band_eV": null, "below_conduction_band_eV": null}, {"charges": "0/-1", "above_valence_band_eV": 1.48, "below_conduction_band_eV": 4.19}]}, "structure": {"cell": {"a": 5.579, "b": 5.79, "c": 7.469, "alpha": 104.42, "beta": 101.78, "gamma": 107.29}, "sites": [["Ca", "2i", 0.3462, 0.6811, 0.2052], ["Zr", "1a", 0, 0, 0], ["Zr", "1b", 0, 0, 0.5], ["Ge", "2i", 0.3148, 0.6747, 0.7508], ["O", "2i", 0.0734, 0.6627, 0.8728], ["O", "2i", 0.1028, 0.9303, 0.2509], ["O", "2i", 0.2829, 0.3748, 0.6045], ["O", "2i", 0.3112, 0.891, 0.6251], ["O", "2i", 0.3975, 0.2459, 0.0567]], "relaxed_in": "r²SCAN", "starting_structure": "a calculated one from the Materials Project"}, "ground_state": {"method": "r²SCAN", "program": "our DFT code", "energy_above_hull_meV_per_atom": 10, "magnetic_order": "none"}, "notes_on_the_results": {"notes": ["Charges from +3 to −1 were calculated, in a supercell of 80 atoms whose images lie 10.5 Å apart. There, at one mean-value k-point, away from Γ, VASP relaxed 17 defect structures with PBEsol, and then, with r²SCAN, the best at each charge that the defect held. A relaxation stops, often at its first step in the second functional, once it is predicted to gain under 4 meV more in the first or 8 meV in the second, and that gain is counted. One that runs out of steps may have up to 50 meV left. The size correction (after Kumagai and Oba) uses a static permittivity of 13 to 20 by axis. Of two sites it is on the one that is lowest at a charge of −1, by 0.14 eV in PBEsol. Its other charges were started only there, and on another site its levels may differ.", "VASP then ran HSE06 on four of the defect's structures and on the perfect cell, with the atoms held. Those are the states that were stable in r²SCAN or might become so, and the hybrid hasn't tested any other charge. The valence-band top is the perfect cell's highest level, moved by r²SCAN's step from its k-point to the true top, and the gap of 5.7 eV is HSE06's by our DFT code.", "The study in r²SCAN has these doubts. At a charge of +1, but for the move of the valence-band top to HSE06's, holes are bound hardly more deeply than in the perfect crystal, if at all, and may lie on the host. So that charge isn't counted. By this method a hole also traps itself in the perfect crystal, by 1.11 eV, so no more than the rest of its depth binds it to the defect. Whether a charge more positive than 0 is stable isn't known, since that turns on an energy that this method can't give. The hybrid ran only on its structures, so a level beside a charge of +1 isn't settled here either.", "As the Fermi level rises through the gap, the defect's charge seems to go from +2 to +1, then 0, then −1. (+2/+1) isn't settled, and came out 0.24 eV above the valence-band top and 5.43 eV below the conduction-band bottom. (+1/0) isn't settled, and came out 1.14 eV above the valence-band top and 4.53 eV below the conduction-band bottom. (0/−1) lies 1.48 eV above the valence-band top and 4.19 eV below the conduction-band bottom.", "Counting from the valence-band top, the study from r²SCAN's energies, in the same gap, has (+1/0) unsettled at 0.73 eV; (0/−1) at 1.82 eV. That study's energy at a charge of 0 isn't plain r²SCAN's, whose self-interaction tends to spread a carrier. The trapped hole's energy is taken from its orbital, as calculated in the same structure without that carrier. Not all of that study's levels are settled.", "At a charge of −1, it has 6 O at 1.85 to 2.01 Å, where Zr had 6 O at 2.02 to 2.14 Å. At a charge of 0, with one unpaired electron and 82% of the atoms' spin on one O, it has 6 O at 1.81 to 1.99 Å, where Zr had 6 O at 2.02 to 2.14 Å. At a charge of +1, with two unpaired electrons and 81% of the atoms' spin on two O, it has 6 O at 1.86 to 1.97 Å, where Zr had 6 O at 2.02 to 2.14 Å. At a charge of +2, with one unpaired electron and 94% of the atoms' spin on two O, it has 6 O at 1.74 to 2.10 Å, where Zr had 6 O at 2.02 to 2.14 Å, and lies 0.4 Å off the site, and one O atom has moved 1.0 Å off its site, and two O have formed a bond of 1.37 Å.", "At a charge of +2, HSE06 leaves a force of 1.6 eV/Å, net of any in the perfect cell, on an atom, so that state might gain up to some tenths of an eV by relaxing. With self-interaction taken out, the study in r²SCAN traps a hole 1.82 eV from the valence-band top, at a charge of 0. Methods can differ by half an eV or more on such a carrier, even on one structure.", "That near the valence-band top, and at so high a charge, (+2/+1) may not lie in the gap at all, given the error of the correction for the cell's size.", "HSE06 often makes so wide a gap too narrow, by a few tenths of an eV or, in the widest, by over 2 eV, so levels may lie further from one edge or both than is given, and one just inside the true gap may be missed."]}, "run_times": {"this_property": ["Our DFT code, r²SCAN single point (16 atoms, 48 k-points): 13 s on 4 vCPUs (AMD EPYC).", "Our DFT code, HSE06 single point with band energies (16 atoms, 36 k-points, bands at 2 k-points): 76 s on 16 vCPUs (AMD EPYC).", "Our DFT code, r²SCAN single point with band energies (16 atoms, 120 k-points, bands at 4 k-points): 9 s on 16 vCPUs (AMD EPYC).", "Our DFT code, r²SCAN DFPT Γ-point phonons, permittivity and Born charges with their ground state (16 atoms, 48 k-points, further k-points of its own for the field's response): 41 s on 16 vCPUs (AMD EPYC).", "pydefect, finite-size charge corrections, 28 runs: 2 to 4 s each on 4 vCPUs (AMD EPYC), summing to 70 s.", "Its runs, timed or not, include those on the perfect crystal, and the semilocal search for the defect's structures."]}}